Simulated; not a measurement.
{"formula": "Ti2PdC", "space_group": "P6_3/mmc", "property": "Bader charges", "method": {"name": "r²SCAN, with Bader's analysis of the density", "program": "our DFT code", "known_error": "In our tests on over 100 crystals, our DFT code's and VASP's mean charges of an element differed by 0.01 e in the median, and by about 0.3 e at most, in perchlorates, where our DFT code's match a calculation with all the electrons."}, "notes": ["A Bader charge is not an oxidation state: in a salt it's usually smaller, and in an alloy it also counts how the atoms share the space.", "Our own script averages the atoms' charges, and gives any maximum of the density on a bond between two like atoms of a non-metal or metalloid to those atoms.", "Electrons between the atoms, as in an electride, count as an atom's unless the density has a maximum there."], "values": {"mean_charges_e": {"Ti": 1.55, "Pd": -1.09, "C": -2.0}, "mean_basin_volumes_Å3": {"Ti": 9.3, "Pd": 21.1, "C": 12.6}}, "structure": {"cell": {"a": 3.018, "c": 13.258}, "sites": [["Ti", "4f", "1/3", "2/3", 0.5901], ["Pd", "2c", "1/3", "2/3", 0.25], ["C", "2a", 0, 0, 0]], "relaxed_in": "r²SCAN", "starting_structure": "a calculated one, made by putting other elements into a structure from the Materials Project or the Crystallography Open Database and relaxing it with the learned potential PET-OMat"}, "ground_state": {"method": "r²SCAN", "program": "our DFT code", "energy_above_hull_meV_per_atom": 46, "magnetic_order": "none"}, "run_times": {"this_property": ["Our DFT code, r²SCAN single point with Bader charges (8 atoms, 1,024 k-points): 17 s on 4 vCPUs (AMD EPYC)."]}}